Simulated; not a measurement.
{"formula": "LiAgRhF5", "space_group": "C2/c", "property": "orbital make-up of the electronic states", "method": {"name": "r²SCAN, with Löwdin's projections of the states", "program": "our DFT code", "known_error": "In our tests on 61 crystals, our DFT code and VASP agreed within 0.05 eV on a centre and 1 point on a share nine times in ten, but another choice of orbitals often changes a share by 10 to 60% of itself, and typically moves a centre by 0.1 eV, or by 0.3 for an early metal's d and 0.7 for a metal's p."}, "notes": ["Our DFT code projects the states on free atoms' orbitals, made orthogonal by Löwdin's method, and our own script averages over energy, so counts and shares are approximate.", "A shell's centre is the mean energy of the middle 80% of its filled states, over all its element's atoms, and its marks are the means around their 10% and 90% points. Its count includes its share of the bonds, so a formally empty shell has one too.", "What a shell has below the lowest energy that is counted, as in the 2s bands of N, O and F, is left out, so its count can be short.", "Energies are from the valence-band top, and states are counted down to −12 eV. A shell may have gaps between its marks, so its centre is a mean and needn't be a level. Weight in a distant band can pull a mark far out, and the centre too.", "The shares of the highest filled and the lowest empty state are means over any states that are degenerate with them. Those within 0.3 eV can differ, since a flatter band nearby can outweigh that state.", "The rest of the states lies in shells that aren't named, such as most elements' outer s, or in no orbital, as between the atoms. Most metals' empty p shells aren't projected on, so their neighbours' counts and shares take in part of that weight.", "The remaining notes are on the crystal's structure and ground state.", "r²SCAN puts Cu's and Ag's filled d levels too high, so such a compound's gap is typically 1 to 2 eV too narrow, and can close."], "values": {"filled_shells": {"Ag 4d": {"electrons_per_atom": 9.9, "centre_eV": -0.96, "lower_mark_eV": -2.2, "upper_mark_eV": -0.4}, "Rh 4d": {"electrons_per_atom": 7.1, "centre_eV": -2.03, "lower_mark_eV": -6.3, "upper_mark_eV": -0.2}, "F 2p": {"electrons_per_atom": 5.6, "centre_eV": -4.55, "lower_mark_eV": -6.3, "upper_mark_eV": -2.6}}, "shares_within_0.3_eV_of_the_valence_band_top_percent": {"Rh 4d": 56, "F 2p": 25, "Ag 4d": 17, "the rest": 2}, "shares_within_0.3_eV_of_the_conduction_band_bottom_percent": {"Rh 4d": 70, "F 2p": 21, "Ag 4d": 1, "the rest": 8}, "shares_of_the_highest_filled_state_percent": {"Rh 4d": 66, "F 2p": 27, "Ag 4d": 6, "the rest": 2}, "shares_of_the_lowest_empty_state_percent": {"Rh 4d": 70, "F 2p": 20, "Ag 4d": 2, "the rest": 8}}, "structure": {"cell": {"a": 6.61, "b": 9.335, "c": 7.224, "beta": 111.4}, "sites": [["Li", "4e", 0, 0.3125, 0.25], ["Ag", "4e", 0, 0.65, 0.25], ["Rh", "4a", 0, 0, 0], ["F", "4e", 0, 0.9125, 0.25], ["F", "8f", 0.1146, 0.1894, 0.1139], ["F", "8f", 0.1954, 0.4367, 0.4327]], "relaxed_in": "r²SCAN", "starting_structure": "a calculated one from the Alexandria database"}, "ground_state": {"method": "r²SCAN", "program": "our DFT code", "energy_above_hull_meV_per_atom": 10, "magnetic_order": "none"}, "run_times": {"this_property": ["Our DFT code, r²SCAN single point with density of states (16 atoms, 100 k-points, 1,089-point k-mesh for the density of states): 43 s on 16 vCPUs (Intel Xeon)."]}}